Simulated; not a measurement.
{"formula": "Sr2La2Cr3MoO12", "space_group": "C2/m", "property": "magnetic ordering temperature, exchange couplings and magnons", "method": {"name": "r²SCAN linear response, with a classical Monte Carlo", "program": "The DFT code and UppASD 6.0.2", "known_error": "On insulators it came within a fifth of the measured ordering temperature for 10 of 16 in our first test, but within a quarter for only 3 of 11 in a second, where it gave 0.5 to 5 times the measured one."}, "notes": ["These values belong to the calculated collinear order, which may well not be the real one, and another order would have others.", "The spins are turned slightly, with all the electrons free to relax, and the energy is mapped on E = −Σ J e·e over pairs of unit vectors, so a positive J favours parallel spins.", "The response is on a k-mesh of 108 points, with 212 empty bands and a smearing of 0.05 eV.", "The response leaves out the U with which the crystal was relaxed.", "The model leaves out anisotropy, which can hold a collinear order against a small gain.", "The Curie–Weiss temperature is much rougher than an ordering temperature, and can have the wrong sign where couplings compete.", "A coupling's neighbours are the number of such pairs that an atom of its first site has, on average.", "For Cr, Mn, Fe and Ni, r²SCAN's couplings are about 1.1 to 1.7 times too strong (judging by Alaei et al., arXiv:2504.15764). Classical spins order too low, which partly hides that in the temperature.", "An element's sites are numbered as they come in the structure.", "The remaining notes are on the crystal's structure and ground state.", "The gap in r²SCAN+U may be too narrow, but a U on Mo or W can also open a gap in a crystal that is really a metal.", "r²SCAN+U can choose the wrong magnetic order, or give one to a crystal that really has none."], "caution": "Some of these results are doubtful; see the notes after them.", "structure": {"cell": {"a": 9.51, "b": 5.531, "c": 9.539, "beta": 108.16}, "sites": [["Sr", "4i", 0.1213, 0, 0.3649], ["La", "4i", 0.3765, 0, 0.1199], ["Cr", "2a", 0, 0, 0], ["Cr", "4i", 0.2516, 0, 0.7529], ["Mo", "2d", 0, 0.5, 0.5], ["O", "4i", 0.1584, 0, 0.9074], ["O", "4i", 0.352, 0, 0.5952], ["O", "8j", 0.1059, 0.2566, 0.1371], ["O", "8j", 0.1128, 0.2545, 0.6454]], "relaxed_in": "r²SCAN+U (U = 1 eV on Cr and 2.7 eV on Mo)", "starting_structure": "a calculated one from the Materials Project"}, "values": {"curie_temperature_K": null, "mean_field_temperature_K": null, "curie_weiss_temperature_K": -354, "model_keeps_the_order": false, "magnon_bandwidth_meV": null, "mean_spins_with_what_they_induce_μB": {"Cr1": 2.9, "Cr2": 2.86, "Mo": 0.83}, "chief_couplings": [{"pair": "Cr1–Cr2", "distance_Å": 3.85, "neighbours": 2, "spins": "opposed", "J_meV": -18.6}, {"pair": "Cr1–Cr2", "distance_Å": 3.91, "neighbours": 4, "spins": "opposed", "J_meV": -18.2}, {"pair": "Cr2–Mo", "distance_Å": 3.87, "neighbours": 1, "spins": "opposed", "J_meV": 4.7}, {"pair": "Cr2–Mo", "distance_Å": 3.95, "neighbours": 2, "spins": "opposed", "J_meV": -15.4}, {"pair": "Cr2–Cr2", "distance_Å": 5.5, "neighbours": 4, "spins": "parallel", "J_meV": -2.2}, {"pair": "Cr2–Cr2", "distance_Å": 5.54, "neighbours": 2, "spins": "parallel", "J_meV": -3.8}, {"pair": "Cr2–Cr2", "distance_Å": 5.54, "neighbours": 2, "spins": "parallel", "J_meV": 0.5}, {"pair": "Cr2–Cr2", "distance_Å": 5.54, "neighbours": 1, "spins": "parallel", "J_meV": -0.5}, {"pair": "Cr2–Cr2", "distance_Å": 5.64, "neighbours": 1, "spins": "parallel", "J_meV": 2.3}]}, "ground_state": {"method": "r²SCAN+U", "program": "dft", "energy_above_hull_meV_per_atom": 6, "magnetic_order": "ferrimagnetic"}, "notes_on_the_results": {"notes": ["In this calculation it is an insulator. That is judged on a k-mesh, between whose points so narrow a gap may close.", "All of one atom's couplings add up to: Cr1 +104, Cr2 +68.1, Mo +50.2 meV. In such a sum each counts as positive where it favours this order. The model fades them out between 7 and 14 Å, and each sum is of the faded ones, though the chief couplings are given whole. In the model, parallel spins lie 81 meV per spin above this order, with the structure held.", "Cooled in UppASD, the model ends in a spiral or canted state, 1.2 meV per spin below this order. That gain is 3.1% of the cooled state's energy. In that state the Cr1–Cr2 pairs at 3.85 Å that are opposed in this order have a mean cosine of −0.58, and the Cr2–Mo pairs at 3.87 Å that are opposed in this order have a mean cosine of +0.10.", "In a classical Monte Carlo (UppASD) the cooled state orders at 156 K, against 302 K in mean field. Since that state isn't the collinear order that was calculated, neither of its temperatures is given as a value. Couplings from small turns may not hold so far from the calculated order, so they suggest only that turning some spins would lower it. In a ferrimagnet the Curie–Weiss temperature describes only the susceptibility far above the transition, and says little about the transition itself.", "With the same couplings, quantum spins that all had one S would have mean-field and Curie–Weiss temperatures (S + 1)/S times as large as these classical ones. But the model's moments differ in size, and if the real spins do too, no such factor holds."]}, "run_times": {"this_property": ["r²SCAN single point (20 atoms, 64 k-points, spin-polarised, light settings): 16 s on 16 vCPUs (AMD EPYC).", "r²SCAN single point with exchange couplings (20 atoms, 108 k-points, spin-polarised): 5.6 min on 16 vCPUs (AMD EPYC).", "UppASD, classical Heisenberg Monte Carlo temperature scan with the model's ground state (4 spins and 368 couplings per cell, supercells of some thousands of spins): 20 s on 16 vCPUs (AMD EPYC).", "Together these used 99 vCPU-minutes."]}}